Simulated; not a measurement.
{"formula": "MgRhTeO6", "space_group": "P-31c", "property": "plasma frequency and Fermi velocity", "method": {"name": "r²SCAN", "program": "The DFT code and BoltzTraP2 26.3.1", "known_error": "In our tests on 28 metals, its plasma frequencies missed the measured ones by 13% in the median and were mostly too high, most of all in the magnets Fe and FeSn, at 1.7 and 2.6 times the measured."}, "notes": ["BoltzTraP2 interpolated the bands from 775 irreducible k-points. The sums over the Fermi surface are at 300 K, without spin–orbit coupling. The plasma frequency is Drude's, unscreened. All electrons are taken to have one mean free path λ, which isn't calculated. Correlations that make electrons heavier are left out.", "These are the figures of the magnetic order that is given, and can change much with that order.", "The remaining notes are on the crystal's structure and ground state.", "Without a U, r²SCAN can turn an insulating oxide or halide with moments into a metal.", "The magnetic orders were compared without spin–orbit coupling, which is strong on Rh, and can change which is lowest.", "r²SCAN can give a metal moments that are too large, or that the real one lacks, and can choose the wrong order."], "values": {"plasma_frequency_eV": 1.23, "rms_fermi_velocity_1e5_m_per_s": 1.37, "resistivity_times_mean_free_path_1e-16_ohm_m2": 48.5, "lowest_plasma_frequency_eV": 0.8, "highest_plasma_frequency_eV": 1.39, "resistivity_times_mean_free_path_along_best_axis_1e-16_ohm_m2": 39.8, "resistivity_times_mean_free_path_along_worst_axis_1e-16_ohm_m2": 86.1, "spin_polarisation_of_current_percent": -100}, "structure": {"cell": {"a": 5.1, "c": 8.914}, "sites": [["Mg", "2b", 0, 0, 0], ["Rh", "2c", "1/3", "2/3", 0.25], ["Te", "2d", "2/3", "1/3", 0.25], ["O", "12i", 0.0068, 0.3519, 0.6329]], "relaxed_in": "r²SCAN", "starting_structure": "a calculated one from the Alexandria database"}, "ground_state": {"method": "r²SCAN", "program": "dft", "energy_above_hull_meV_per_atom": 57, "magnetic_order": "ferromagnetic"}, "notes_on_the_results": {"notes": ["The plasma frequency is 1.39 eV in the ab plane and 0.80 along c, with a root mean square of 1.23.", "The resistivity times λ is 39.8 × 10⁻¹⁶ Ω m² in the ab plane and 86.1 along c, with a harmonic mean of 48.5.", "The mean plasma frequency is 0.01 eV for the majority spin and 1.23 eV for the minority spin, which add in squares. In these sums the two spins have 0.00 and 0.34 states per eV and atom. With one relaxation time, the current's spin polarisation is 100%, in favour of the minority spin."]}, "run_times": {"this_property": ["r²SCAN single point with band energies, 6 runs (18 atoms, 432 k-points, spin-polarised): from 42 s (bands at 320 k-points) to 85 s (bands at 388 k-points) on 16 vCPUs, summing to 5.8 min.", "BoltzTraP2, band interpolation and Boltzmann transport, 3 runs (18 atoms, 9 bands): from 3 s (109 irreducible k-points) to 7 s (775 irreducible k-points) on 4 vCPUs (Intel Xeon), summing to 13 s.", "Together these used 93 vCPU-minutes."]}}